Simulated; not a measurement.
{"material": "amorphous Hf₅₇Al₂₈Ba₁₅ oxide", "family": "amorphous high-κ oxides", "design": {"base": "Hf", "second": "Al", "second_percent": 28, "third": "Ba", "third_percent": 15, "fourth": null, "fourth_percent": 0, "nitrogen": 0}, "nominal_atomic_percent": {"Al": 10.33, "Ba": 5.54, "Hf": 21.03, "O": 63.1}, "method": "One cell of this glass, which learned potentials quenched from the melt and DFT then relaxed. One cell's values scatter about the glass's. Springs kept the hot anions from pairing. So fast a quench leaves more disorder than a real glass has, and the composition may really crystallise or unmix. VASP then calculated the cells in r²SCAN+rVV10 at one k-point, without spin. A cell counts as relaxed if no force is over 0.15 eV/Å. A learned potential proposes how the ions follow a strain or a field, and directions in which it slides are pinned. That can leave one cell's modulus a fifth too high. The moduli are Voigt's averages, an upper bound. Neighbours are counted within 1.32 times the cation's usual distance to its three nearest anions, and their means are over the cations. The mean bond length averages each kind of bond's median. The formation energy is from the elements' crystals and molecules, whose runs had their own cutoff and k-meshes, with no correction. The electrons' responses are plain r²SCAN's. The spectrum is of independent electrons on a finer mesh, with the empty bands raised by HSE06's shift. Tauc's line is fitted where α is 30,000 to 200,000 per cm, and no gap is given where it ends well below the cells' lowest transitions. The index is at 633 nm, from ε∞ in a finite field, with that spectrum's dispersion.", "check_against_measurements": {"summary": "Against measurements on dense films and bulk glasses of oxides and oxynitrides, this method's mean error, and its root-mean-square error in a change, were: density 1% low and 5% (45 cases); Young's modulus 18% low and 21% (29 cases); index 1% high and 3% (34 cases); dielectric constant κ 3% low and 37% (76 cases); Tauc gap 13% low and 23% (31 cases, and 1 with no value). Over amorphous materials of all sorts, they were 1% high and 2% for 50 bond lengths, and 1% high and 13% for 53 coordination numbers. No formation energy or thermal conductivity was compared.", "properties": {"density": {"bar": "met", "least_change_taken_as_resolved": "12%"}, "Young's modulus": {"bar": "missed, with an error in a change of 21% (23% among films), against a bar of 11% and 64% for predicting no change", "least_change_taken_as_resolved": "26%"}, "refractive index": {"bar": "missed, with an error in a change of 4.1% among films, against a bar of 3.5% and 19% for predicting no change", "least_change_taken_as_resolved": "7%"}, "dielectric constant κ": {"bar": "missed, with an error in a change of 37% (45% among films), against a bar of 15% and 90% for predicting no change", "least_change_taken_as_resolved": "57%"}, "Tauc gap": {"bar": "missed, with an error in a change of 23%, against a bar of 9% and 39% for predicting no change", "least_change_taken_as_resolved": "26%"}, "mean bond length": {"bar": "missed, with an error in a change of 2.7% among films, against a bar of 2% and 22% for predicting no change", "least_change_taken_as_resolved": "4%"}, "mean coordination number": {"bar": "missed, with an error in a change of 13% (15% among films), against a bar of 10% and 69% for predicting no change", "least_change_taken_as_resolved": "17%"}}}, "atoms_in_the_cell": {"Al": 10, "Ba": 6, "Hf": 21, "O": 63}, "density_g_per_cm3": 7.508, "youngs_modulus_gpa": 140.321, "mean_coordination": 6.324, "mean_bond_length_angstrom": 2.215, "formation_energy_ev_per_atom": -3.567, "static_dielectric_constant": 15.908, "refractive_index": 1.96, "tauc_gap_ev": 5.735, "bulk_modulus_gpa": 115.291, "shear_modulus_gpa": 54.088, "electronic_dielectric_constant": 3.746, "hse06_gap_between_levels_at_gamma_ev": 5.581, "failures": [], "structure_from_the_learned_potential": {"cubic_cell_side_angstrom": 11.002, "positions_angstrom": {"Al": [[3.568, 5.196, 10.854], [3.453, 10.321, 4.141], [10.362, 0.194, 7.265], [7.881, 5.44, 4.645], [10.492, 0.645, 10.231], [9.773, 1.866, 2.259], [1.785, 7.255, 0.907], [4.938, 10.325, 1.738], [1.859, 7.868, 3.718], [5.522, 0.303, 5.748]], "Ba": [[5.297, 7.47, 4.616], [9.769, 8.476, 5.415], [4.386, 2.797, 3.145], [7.862, 5.056, 0.999], [0.443, 6.313, 8.605], [2.073, 2.39, 8.032]], "Hf": [[5.121, 7.751, 10.52], [10.848, 5.379, 3.083], [1.579, 9.808, 9.456], [8.773, 3.315, 9.003], [4.514, 10.758, 9.29], [10.511, 9.399, 1.157], [3.927, 5.58, 7.639], [9.399, 3.089, 5.681], [7.541, 0.059, 3.582], [7.872, 8.022, 2.316], [7.554, 0.863, 0.271], [5.766, 3.25, 9.811], [0.697, 3.928, 0.332], [2.117, 1.188, 0.98], [5.732, 3.472, 6.458], [7.596, 0.513, 7.855], [0.728, 1.307, 4.505], [2.316, 5.31, 5.03], [8.539, 8.829, 9.477], [7.633, 6.171, 7.843], [2.86, 9.116, 6.817]], "O": [[7.1, 6.158, 3.265], [7.56, 2.868, 10.82], [2.048, 5.007, 7.055], [2.097, 4.69, 10.032], [4.053, 9.309, 2.856], [1.015, 10.558, 0.39], [9.566, 1.742, 4.111], [4.414, 9.921, 5.599], [8.898, 8.28, 0.443], [9.518, 4.761, 4.479], [4.409, 6.063, 9.493], [0.515, 1.251, 2.478], [2.868, 0.57, 10.114], [6.374, 7.457, 1.013], [6.751, 10.444, 1.638], [9.321, 1.698, 7.196], [7.916, 6.664, 5.891], [0.849, 5.788, 1.299], [7.278, 9.035, 3.94], [0.039, 10.887, 5.703], [4.47, 3.578, 8.24], [7.274, 4.761, 9.324], [3.903, 0.757, 1.689], [1.13, 8.348, 2.178], [0.418, 0.429, 8.629], [3.462, 6.779, 0.673], [4.832, 1.917, 5.815], [2.958, 10.861, 7.794], [9.602, 0.521, 0.839], [9.506, 6.846, 2.64], [2.132, 9.186, 4.822], [6.931, 2.532, 7.973], [9.039, 4.468, 7.337], [5.618, 1.31, 10.274], [5.604, 0.401, 3.831], [4.777, 9.653, 0.07], [10.239, 9.805, 10.031], [4.888, 4.14, 0.339], [5.848, 5.564, 7.038], [9.35, 9.701, 2.752], [7.356, 0.371, 5.712], [1.093, 8.808, 7.723], [1.17, 8.061, 10.502], [0.37, 2.748, 5.858], [0.688, 6.713, 4.53], [8.906, 1.278, 9.547], [7.279, 3.805, 5.187], [3.639, 8.848, 9.012], [10.193, 3.651, 1.878], [9.026, 10.052, 7.63], [9.194, 7.365, 8.286], [4.146, 4.518, 5.474], [7.252, 10.386, 9.673], [0.535, 2.052, 10.641], [2.638, 0.871, 4.265], [5.668, 0.011, 7.61], [10.119, 4.352, 10.016], [3.079, 6.617, 3.704], [2.345, 3.146, 1.251], [7.904, 1.66, 2.216], [6.731, 7.639, 9.152], [3.505, 7.222, 6.597], [1.389, 4.155, 3.8]]}}, "structure_relaxed_by_dft": {"cubic_cell_side_angstrom": 10.897, "positions_angstrom": {"Al": [[3.502, 4.894, 0.189], [3.613, 10.8, 3.761], [10.444, 10.523, 7.26], [7.814, 5.258, 4.782], [10.501, 0.662, 10.014], [9.795, 1.808, 2.149], [1.584, 7.01, 0.667], [5.096, 10.322, 1.81], [2.512, 8.508, 3.01], [5.386, 0.318, 5.691]], "Ba": [[5.325, 7.5, 4.927], [9.615, 8.219, 5.267], [4.171, 3.124, 3.112], [7.794, 4.824, 1.273], [0.125, 6.106, 8.037], [2.3, 1.999, 7.317]], "Hf": [[4.914, 7.612, 10.793], [10.808, 5.271, 3.239], [1.598, 9.462, 9.242], [8.676, 3.328, 8.863], [4.621, 10.429, 9.246], [10.452, 9.412, 1.12], [3.473, 5.644, 8.14], [9.407, 2.734, 5.563], [7.664, 0.112, 3.534], [7.848, 7.91, 2.419], [7.536, 0.921, 0.213], [5.684, 3.21, 9.775], [0.593, 4.02, 0.186], [2.21, 1.261, 0.657], [5.443, 3.679, 6.427], [7.607, 0.477, 7.665], [0.842, 0.882, 4.229], [2.308, 5.6, 5.187], [8.386, 8.748, 9.53], [7.046, 6.363, 8.029], [2.282, 9.087, 6.122]], "O": [[7.048, 6.143, 3.475], [7.532, 2.888, 10.665], [2.137, 4.643, 6.986], [2.1, 5.077, 9.85], [4.145, 9.116, 2.737], [1.147, 10.459, 0.192], [9.529, 1.285, 3.918], [4.081, 9.985, 5.364], [8.851, 8.24, 0.585], [9.257, 4.375, 4.21], [4.575, 5.819, 9.831], [0.716, 1.241, 2.246], [3.081, 0.663, 9.809], [6.378, 7.272, 1.176], [6.885, 10.38, 1.668], [9.405, 1.127, 6.796], [7.775, 6.435, 6.114], [0.608, 5.718, 1.305], [7.252, 8.985, 4.004], [0.494, 10.424, 5.754], [4.342, 3.607, 8.271], [7.133, 4.725, 9.106], [3.666, 0.591, 1.909], [1.206, 8.276, 1.878], [0.55, 0.35, 8.504], [3.292, 6.568, 0.98], [4.755, 1.955, 5.929], [2.942, 10.109, 7.679], [9.609, 0.561, 0.777], [9.504, 6.825, 2.889], [1.958, 9.932, 3.883], [6.904, 2.458, 7.931], [9.457, 3.96, 7.166], [5.578, 1.282, 10.294], [5.461, 0.383, 3.669], [4.996, 9.635, 0.198], [10.072, 9.759, 9.943], [5.03, 3.997, 0.596], [5.288, 5.788, 7.183], [9.351, 9.694, 2.806], [7.203, 0.444, 5.553], [0.64, 8.78, 7.509], [0.934, 7.769, 10.163], [0.442, 2.527, 5.361], [0.336, 6.181, 5.071], [8.936, 1.331, 9.329], [7.141, 3.734, 5.392], [3.484, 8.602, 9.554], [10.251, 3.537, 1.831], [8.854, 9.675, 7.584], [8.819, 7.061, 8.628], [4.241, 4.722, 5.111], [7.181, 10.395, 9.556], [0.583, 2.106, 10.448], [2.741, 1.374, 4.372], [5.638, 10.749, 7.47], [9.938, 4.461, 9.922], [2.708, 7.489, 4.414], [2.535, 3.358, 0.84], [7.89, 1.772, 2.141], [6.353, 7.86, 9.204], [2.836, 7.184, 6.919], [1.825, 4.614, 3.556]]}}, "run_times": ["melt and quench on the learned potential PET-MAD-S 1.6 (with VASP's single points, to correct its pressure), 6 runs (97 to 103 atoms): 6,800 to 8,560 s each on 4 vCPUs (AMD EPYC).", "r²SCAN+rVV10 relaxation in VASP, 6 runs (97 to 103 atoms): 514 to 1,581 s each on 16 vCPUs (AMD EPYC, Intel Xeon).", "r²SCAN response to a field in VASP, 4 runs (98 to 100 atoms): 861 to 1,764 s each on 16 vCPUs (AMD EPYC, Intel Xeon).", "r²SCAN+rVV10 force constants in VASP, 4 runs (98 to 100 atoms): 704 to 1,669 s each on 16 vCPUs (AMD EPYC, Intel Xeon).", "r²SCAN+rVV10 elastic constants in VASP, 6 runs (97 to 103 atoms): 1,223 to 2,543 s each on 16 vCPUs (AMD EPYC).", "HSE06 levels in VASP, 4 runs (98 to 100 atoms): 259 to 368 s each on 16 vCPUs (AMD EPYC, Intel Xeon).", "r²SCAN optical spectrum in VASP, 4 runs (98 to 100 atoms): 580 to 1,037 s each on 16 vCPUs (AMD EPYC, Intel Xeon)."]}